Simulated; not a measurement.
{"formula": "K4LiCe3S8", "space_group": "R-3m", "property": "relaxed structure and formation energy", "method": {"name": "r²SCAN+rVV10", "program": "dft", "known_error": "On compounds with a large volume per atom in our tests, it missed measured formation enthalpies by 0.06 eV per atom and volumes by 1.7% on average. Its competing phases and elements may have used any of our builds. Put on one zero, their energies agreed within 0.13 meV per atom in nine of ten, but about one magnetic run in fifty ended in another state."}, "notes": ["A learned potential took the relaxation's first steps, and DFT finished it. No distortion of lower symmetry was looked for, except any that an order of spins or orbitals brings, so the crystal may be unstable against one.", "The hull is built from a list of measured and predicted phases of these elements, in the same method. Most of those were relaxed by a learned potential and then loosely by DFT, which in a few left the potential's cell as it was.", "The states at the Fermi level are averaged over about 0.1 eV.", "A label such as K1 counts that element's sites, in the structure's order.", "The formation energy is relative to bcc K, bcc Li, fcc Ce and orthorhombic S₈.", "Our list of phases has no other structure of this formula, so none was compared.", "r²SCAN leaves the 4f electron of trivalent Ce at the Fermi level, which can make an insulator a metal. A partly filled 4f shell has several states in r²SCAN, and a calculation can end in one that is up to 0.1 eV per atom above the lowest.", "r²SCAN+rVV10 can give a metal moments that are too large, or that the real one lacks, and can choose the wrong order.", "The moment on Ce is the spin alone, without the orbital moment, which opposes the spin and is usually larger."], "caution": "Some of these results are doubtful; see the notes after them.", "values": {"formation_energy_eV_per_atom": -1.893, "energy_above_hull_meV_per_atom": 22, "cohesive_energy_eV_per_atom": 4.58, "band_gap_eV": 0.0, "states_at_fermi_level_per_eV_per_atom": 0.88, "unenhanced_sommerfeld_coefficient_mJ_per_K2_per_mol_of_atoms": 2.08, "density_g_per_cm3": 3.32, "volume_Å3_per_atom": 26.29, "magnetic_order": "ferromagnetic", "kind_of_order_is_decided_in_this_method": false, "net_moment_μB_per_formula_unit": 1.0, "dimensions_of_bonding": 3, "is_polar": false, "nearest_neighbours_Å": {"Ce–S": 2.75, "Li–S": 2.84, "K–S": 3.15}, "neighbours": {"K1": "6 S at 3.15 Å [KS₆ octahedron, angles 79 to 101°]", "K2": "6 S (2 at 3.16 and 4 at 3.22 Å) [KS₆ octahedron, angles 80 to 100°]", "Li": "6 S at 2.84 Å [LiS₆ octahedron, angles 84 to 96°]", "Ce": "6 S (4 at 2.75 and 2 at 2.81 Å) [CeS₆ octahedron, angles 85 to 95°]", "S1": "3 Ce at 2.81 Å and 3 K at 3.16 Å", "S2": "2 Ce at 2.75 Å, 1 Li at 2.84 Å and 3 K (1 at 3.15 and 2 at 3.22 Å)"}, "lowest_mixture_of_other_formulas": [{"formula": "K2CeS3", "space_group": "C2/m", "share_of_atoms": 0.438, "formation_energy_eV_per_atom": -1.848, "structure_is_from": "Alexandria"}, {"formula": "KCeS2", "space_group": "R-3m", "share_of_atoms": 0.375, "formation_energy_eV_per_atom": -2.144, "structure_is_from": "the Materials Project"}, {"formula": "KCe2S6", "space_group": "Immm", "share_of_atoms": 0.094, "formation_energy_eV_per_atom": -1.72, "structure_is_by_analogy": true}, {"formula": "Li2S", "space_group": "Fm-3m", "share_of_atoms": 0.094, "formation_energy_eV_per_atom": -1.511, "structure_is_from": "the Materials Project"}], "energy_above_that_mixture_meV_per_atom": 22}, "structure": {"cell": {"a": 8.208, "c": 21.627}, "sites": [["K", "3a", 0, 0, 0], ["K", "9e", 0.5, 0, 0], ["Li", "3b", 0, 0, 0.5], ["Ce", "9d", 0.5, 0, 0.5], ["S", "6c", 0, 0, 0.2367], ["S", "18h", 0.1621, 0.8379, 0.0994]], "relaxed_in": "r²SCAN+rVV10", "before_relaxation": {"source": "a calculated one from the Alexandria database", "space_group": "R-3m", "cell": {"a": 8.282, "c": 21.865}, "sites": [["K", "3a", 0, 0, 0], ["K", "9e", 0.5, 0, 0], ["Li", "3b", 0, 0, 0.5], ["Ce", "9d", 0.5, 0, 0.5], ["S", "6c", 0, 0, 0.2355], ["S", "18h", 0.1613, 0.8387, 0.1004]]}}, "notes_on_the_results": {"notes": ["Through its 6 S, Li shares edges with 6 Ce. Through its 6 S, Ce shares edges with 2 Li and 4 Ce. That count leaves out K.", "The magnetic order is undecided, since the lowest states are too close to rank with confidence.", "Any gap is under 0.05 eV. Its Fermi level lies less than 0.1 eV above a gap of about 1.0 eV, with 1 electron between them for every 16 atoms, and less than 0.1 eV below a gap of about 0.4 eV, with 2 holes between them for every 16 atoms."]}, "run_times": {"relaxation_and_ground_state": ["The learned potential PET-MAD, first guess at the structure, which DFT may not use (16 atoms): 10 s on 4 vCPUs (AMD EPYC).", "r²SCAN+rVV10 single point, 2 runs (16 atoms): 27 s (108 k-points, light settings) and 43 s (3×3×3 k-mesh, spin-polarised) on 4 vCPUs (Intel Xeon).", "r²SCAN+rVV10 single point, 5 runs (spin-polarised, light settings): from 12 s (16 atoms, 98 k-points) to 2.3 min (32 atoms, 54 k-points) on 16 vCPUs (Intel Xeon), summing to 4.1 min.", "r²SCAN+rVV10 relaxation, 3 runs (spin-polarised): from 42 s (16 atoms, 8×8×8 k-mesh, 2 steps) to 3.1 min (32 atoms, 256 k-points, 2 steps) on 16 vCPUs (Intel Xeon), summing to 5.2 min.", "r²SCAN+rVV10 single point (32 atoms, 49 k-points, spin-polarised, light settings): 2.4 min on 16 vCPUs (Intel Xeon).", "r²SCAN+rVV10 single point with band energies, 2 runs (16 atoms, 8×8×8 k-mesh, spin-polarised): 56 s (bands at 12 k-points) and 66 s (bands at 65 k-points) on 16 vCPUs (Intel Xeon).", "Together these used 3.8 vCPU-hours."]}}